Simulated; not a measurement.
{"formula": "Y2NiRh4P3", "space_group": "P-4m2", "property": "Bader charges", "method": {"name": "r²SCAN, with Bader's analysis of the density", "program": "our DFT code", "known_error": "In our tests on over 100 crystals, our DFT code's and VASP's mean charges of an element differed by 0.01 e in the median, and by about 0.3 e at most, in perchlorates, where our DFT code's match a calculation with all the electrons."}, "notes": ["Sites are numbered by element in the order of the structure's list, and are given only where an element's atoms differ by 0.05 e or more.", "A Bader charge is not an oxidation state: in a salt it's usually smaller, and in an alloy it also counts how the atoms share the space.", "Our own script averages the atoms' charges, and gives any maximum of the density on a bond between two like atoms of a non-metal or metalloid to those atoms.", "Electrons between the atoms, as in an electride, count as an atom's unless the density has a maximum there.", "The remaining notes are on the crystal's structure and ground state.", "r²SCAN can give a metal moments that are too large, or that the real one lacks, and can choose the wrong order."], "caution": "The crystal's structure or ground state is in some doubt; see the notes after the results.", "values": {"mean_charges_e": {"Y": 1.8, "Ni": -0.01, "Rh": -0.54, "P": -0.48}, "charges_of_unlike_sites_e": {"Rh1": -0.35, "Rh2": -0.34, "Rh3": -0.73, "P1": -0.51, "P2": -0.46}, "mean_basin_volumes_Å3": {"Y": 14.3, "Ni": 12.1, "Rh": 17.4, "P": 15.8}}, "structure": {"cell": {"a": 4.03, "c": 9.691}, "sites": [["Y", "2g", 0, 0.5, 0.2423], ["Ni", "1a", 0, 0, 0], ["Rh", "1c", 0.5, 0.5, 0.5], ["Rh", "1d", 0, 0, 0.5], ["Rh", "2g", 0, 0.5, 0.8714], ["P", "1b", 0.5, 0.5, 0], ["P", "2g", 0, 0.5, 0.6384]], "relaxed_in": "r²SCAN", "starting_structure": "a calculated one from the Alexandria database"}, "ground_state": {"method": "r²SCAN", "program": "our DFT code", "energy_above_hull_meV_per_atom": 63, "magnetic_order": "ferromagnetic", "kind_of_order_is_decided_in_this_method": false}, "notes_on_the_results": {"notes": ["The remaining notes are on the crystal's structure and ground state.", "The magnetic order is undecided, since the lowest states are too close to rank with confidence."]}, "run_times": {"this_property": ["Our DFT code, r²SCAN single point with Bader charges (10 atoms, 864 k-points, spin-polarised): 74 s on 16 vCPUs (Intel Xeon)."]}}